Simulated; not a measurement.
{"film": "PtSi", "face": "PtSi(011)", "precursor": "Pt(acac)2", "co_reactants": ["SiH2I2"], "abbreviations": {"Hacac": "acetylacetone (enol), C5H8O2", "acac": "acetylacetonate, C5H7O2"}, "about": "A calculated cycle of thermal atomic layer deposition (ALD), in growth on one face of the film itself, so it says nothing of nucleation on another material. Its values are calculated, and use a measurement only where they say so. The precursor and the process may never have been tried, and volatility wasn't calculated. * marks an adsorbed species, (g) a gas and (s) a solid. Formulas show which atoms are joined, and no multiple bonds.", "caveat": "In rev-vdW-DF2's tests of this slab with Cl, CO and an adatom, a finer k-mesh than the energies' moved an energy of adsorption by up to 0.02 eV (1.4%), and more held layers by 0.11 eV (9.7%), where the percentages are of those energies' mean size.", "series": ["Thermal ALD on PtSi(011) with SiH2I2, in which the metal's precursor changes", "Thermal ALD on PtSi(011) from Pt(acac)2, in which the co-reactant changes", "Thermal ALD from Pt(acac)2 and SiH2I2, in which the film or its face changes"], "conditions": "Pt(acac)2 at 10 Pa for 2 s, then SiH2I2 at 100 Pa for 10 s, each followed by 5 s in vacuum.", "method": {"slab": "The slab was cut from the crystal at rev-vdW-DF2's lattice (a = 5.657, b = 3.626, c = 5.967 Å), and is 8.2 Å thick, with its lowest 50% of atoms held and Si outermost. In rev-vdW-DF2 it had the lowest surface energy of 37 endings of 9 low-index faces that aren't polar, each in its smallest cell, at chemical potentials midway between those of the film's equilibria with its two neighbouring solids.", "dft": "Plane-wave PAW DFT in our DFT code. Each adsorbed fragment and each step was calculated alone on a slab about 11 to 14 Å wide. Learned potentials proposed poses and paths, and rev-vdW-DF2 gave the structures and the adsorbates' harmonic vibrations. r²SCAN+rVV10, optB88-vdW and RPBE are single points on those. optB88-vdW is close kin to rev-vdW-DF2, so their agreement shows little. RPBE has no dispersion, and can leave a molecule unbound on those structures, which acts as a false barrier to its landing, so its kinetics means little for bulky precursors.", "network": "The steps were listed by rule: the loss of each ligand, the scissions of small fragments, chosen transfers of H and of ligands, and the ways to volatile products. A step outside that list may be faster. A metal complex or silane that any of our cycles doses is taken only in the pose in which it lands, even where a step makes it on the face. Some have a form that is lower by 0.2 to about 2 eV, so such a step can be far too slow. A larger ligand breaks down only by the one or two routes that a rough search with the learned potential PET-MAD found easiest, and takes H in one order. That choice matters: for one Ru precursor, adding other cycles' carbon fragments cut the growth 7 to 600 times, and the precursor's own deposition thousands of times.", "rates": "Harmonic transition-state theory, on the adsorbates' own modes less a saddle's lowest, with those under 50 cm⁻¹ raised to that, and ideal gases with their full entropy. There's no tunnelling, and equivalent paths count once. Diffusion and a molecule's landing in its adsorbed state are assumed to have no barrier. An atom joins or leaves a solid, with no barrier, as a bare adatom. On a flat face a lone one usually lies well above the solid, so the last ligand may leave more easily at a real step or island. A metal atom can also do so with one of the face's O, as at a kink, and in a further run with one halogen. Either can give etching, which may or may not be real. Where DFT's layers of a compound film's own elements, or of Al or Zn, gather into islands, atoms also pass straight between those and the solids, which can speed etching as well as growth, though a step's values are a lone adatom's. Other atoms first have to leave theirs.", "simulation": "Our own mean-field rate equations, with 15 sites a nm² and nothing fitted to measurements, ran from the clean face for up to 100 cycles. Residues can go on building up for thousands, so even a growth that isn't marked as still changing may later fall, or stop. By-products never return, one with a metal, Si or B but no C or H leaves no faster than its vapour pressure in that functional allows (where it isn't also a reactant, and the calculated solids and 100 Pa of O2 can make it up; RPBE's is often many powers of ten above the others', and can give false etching), and the face keeps its structure. In a cycle, residues stay on top and block the face, and a solid that their chemical potentials favour is only noted. The precursor was also run by itself, on the steps that all its cycles on this face share, and once more with its metal's carbides, nitrides, oxides and phosphides free to grow and one atomic layer of the film within reach. Any carbon of its own can also become graphite, with no barrier, in a third such run, and in no other. In those three its own O, and its N except on a nitride, are crowded as its other fragments are. No other solid has a surface of its own, so the model can miss the growth of an oxide that ends a real window. The cycles ended sooner only where they repeated exactly, or were very slow to integrate. Any others are marked as still changing if their deposit varied by over 5% plus 0.005 atoms a nm² in the last 30, unless they swing. A swing's mean can depend on the time steps. The metal and each calculated compound of the film's two elements can grow, with no barrier to nucleation or to mixing, though a bare metal atom reaches a compound only through its pure solid, and one atomic layer of the earlier film can react in each cycle, or in the whole of a reactant's run by itself. Many windows rest on that depth. Pt2Si3 is left out, as it's unstable to PtSi and Si at 300 °C in all four functionals. Si or B that nothing takes up stays adsorbed, so its dose limits itself by assumption. Bare foreign adatoms that are under 1e-20 a site name no solid, unless the face also holds islands of them, or bare carbon chains.", "crowding": "A fragment's binding weakens as in DFT's layers of it, or of one with the same two or more atoms other than H, and steeply beyond the densest, which a small cell can make too sharp for a large ligand. Any other, and NH3, is raised by the layer's spreading pressure times its van der Waals footprint, and if it's volatile by at most its binding. Any attraction in DFT's layers is left out, unless single atoms gather into islands. A gas with a calculated vapour pressure counts as volatile above 1e-4 Pa, a sharp switch that can itself start or stop the growth. Only this cycle's own layers lend their curves, so another cycle on this face may crowd the same fragment differently. A molecule that may lie on top of the layer takes almost no room, so one that evaporates slowly can pile up past a layer. A metal complex's saddle is raised as its reactants are, and any other by the mean of its two sides. There are no hydrogen bonds between unlike species, so NH3 and H2O are hindered too much. In 5678 of our rev-vdW-DF2 calculations of a fragment or a saddle in a layer of another, made after this rule was chosen, the mean rise was 0.52 eV, and 0.80 eV by this rule, whose mean error was 0.50 eV (77% of the rises' mean size). 40% of those layers were of O, CO, Cl or F, and 75% on pure metals. A full layer can jam, since a step's products need their whole size in it, which can give a false lack of growth. Growth can be very sensitive to those sizes: making one residue 7% smaller cut one cycle's a hundredfold, and giving fragments that differ only in H their own sizes, in place of one, moved some onsets by over 200 K, in several functionals alike. The model also assumes that H crowds only H, that bare metal atoms crowd only each other, that a co-reactant's own O, N, halogen, Si, B, Al or Zn species crowd only each other (but for O beside a halide or oxide precursor), and that all the rest crowd each other. In DFT's layers those groups do crowd each other. The assumption stands in for a real layer's defects and for reactions on top of it, so the groups' amounts can add up to more than a real face holds. One further run has a single group. Where a layer was calculated in two cells, and its lone fragment binds more strongly in the wider one than in the narrower, that gain is left out, as is any smaller repulsion."}, "checks_against_measurements": ["This model missed our pass mark against published processes (70% of each outcome right, and temperatures within 50 K, better than guessing their median and 75% in order). So did an earlier version, whose cases guided its changes. It ran at its own doses, on flat faces, and is fitted to no case, but wasn't built blind to any. Growth counted, self-limited or not, at any temperature that the paper tried, unless one foreign solid stayed favoured. The figures are rev-vdW-DF2's. Its new cases are too few for a pass. Of 6 processes that grew the metal, it grew it in 3, but all of those are just old cases with one more dose. In 6 that grew an oxide or a nitride, it grew no metal, but nothing else either. For 7 precursors, its temperatures of decomposition were a mean 219 K from the published ones (42% of the absolute temperature; +162 K with its sign), or 120 K (23%; +40 K) if their carbon can become graphite, against 85 K for guessing their median. Many of the published ones are only upper bounds, and one is disputed. On the old cases, which are no test of the changes, it grew the metal in 19 of the 24 that did (RPBE in 4, and rev-vdW-DF2 in 2 if every adsorbate crowds every other), and wrongly in 3 of the 11 that didn't. It was off by 78 K (16%; +58 K) in 18 lowest reported temperatures of growth, against 47 K for guessing, and by 267 K (50%; +255 K) in 8 of decomposition, or 126 K (24%; +37 K) with graphite, against 86 K. Temperatures outside 50 to 650 °C count as those ends, and without graphite 9 of the 15 precursors didn't decompose below 650 °C. Most of the processes that grew the metal burn the ligands of Ru, Rh or Ir, and none confirms the model's growth from a chloride, or of a silicide or an aluminide.", "Against the tabulated enthalpies of 26 whole reactions of 12 precursors (halides, carbonyls and RuO₄), for each molecule of precursor, the mean absolute error was 1.57 eV (47% of the mean size) in rev-vdW-DF2, 1.59 (47%) in r²SCAN+rVV10, 1.94 (57%) in optB88-vdW and 1.76 (52%) in RPBE. Every one was too far uphill in every method, so the methods' spread doesn't show this error. VASP repeated three of them in all but RPBE, and was a further 0.05 to 0.36 eV uphill (2% to 13% of the error). In rev-vdW-DF2, 93 differences between them of over 0.3 eV (5.1 on average) were 15% off, and 95% had the right sign. So rev-vdW-DF2 missed our pass mark (0.5 eV and 15%). For 3 that burn two precursors' ligands, the mean absolute error was 5.53 eV (8.9% of the mean size) in rev-vdW-DF2, 4.46 (7.1%) in r²SCAN+rVV10, 5.67 (9.1%) in optB88-vdW and 4.88 (7.8%) in RPBE. So rev-vdW-DF2 missed our pass mark (the same).", "Against 15 barriers of small molecules on Ru, Rh, Ir and NiAl, derived from measurements (three are those of functionals that match molecular beams, one of them RPBE), the mean absolute error was 0.41 eV (46% of the mean size) in rev-vdW-DF2, 0.50 (55%) in r²SCAN+rVV10, 0.35 (39%) in optB88-vdW and 0.16 (18%) in RPBE. On average rev-vdW-DF2 put the 7 from the gas 0.56 eV (77%) too low, the 5 splittings on the surface 0.29 eV (31%) too low and the 3 recombinations 0.28 eV (22%) too high. In rev-vdW-DF2, 29 differences between them of over 0.2 eV (0.87 on average) were 58% off, and 86% had the right sign. So rev-vdW-DF2 missed our pass mark (0.2 eV and 25%, with differences under 50% off and 85% right in sign). RPBE met it. Trends between faces are barely tested. No measured case had a halogen, a precursor or a large ligand, or was on Mo or a silicide.", "Against 9 binding energies of H, O and small molecules on Ru, Rh and Ir, derived from measurements, the mean absolute error was 0.33 eV (29% of the mean size) in rev-vdW-DF2, 0.49 (43%) in r²SCAN+rVV10, 0.33 (29%) in optB88-vdW and 0.29 (25%) in RPBE. In rev-vdW-DF2, all of them were too strong. RPBE's error is mostly that of NH₃ and two alkanes, which it binds too weakly or not at all. In rev-vdW-DF2, 7 differences between them of over 0.2 eV (0.61 on average) were 25% off, and 100% had the right sign. So rev-vdW-DF2 missed our pass mark (0.2 eV and 25%, with differences under 50% off and 85% right in sign). Trends between faces are barely tested. No measured case had a halogen, a precursor or a large ligand, or was on Mo or a compound."], "this_network": {"fragments": 83, "steps": {"with a saddle": 113, "with no saddle on their lowest proposed path": 2, "with an estimated top": 3, "dropped, since a fragment of theirs falls apart by itself": 2, "left out for want of a value": 1}, "layers": 16, "left_out": ["SiI* + H* → HI* + Si*"]}, "how_steps_are_given": "Each functional's list is the reaction energy and the barrier (electronic, in eV), and log10 of the rate constant per second at 200, 300 and 400 °C. All are for the bare face, and count from reactants that lie apart, so crowding changes them. A rate is the constant times each reactant's coverage, and a landing's is for one site at its dose's pressure. The bonds and the prefactor are rev-vdW-DF2's, and the prefactor goes with the electronic barrier at 300 °C. The lists of fastest steps rank only scissions, chosen transfers and desorption, and not additions or most other reverse steps, which may be faster.", "cycle": {"simulation": "rev-vdW-DF2's at 400 °C", "outcome": "no growth of PtSi, with solid SiO2 favoured", "route": "A closed route for one unit of film, which doesn't run at any useful rate. It's pieced together from the commonest steps in any of that simulation's cycles, with a preference for taking up a co-reactant and for ordinary by-products.", "net": {"reaction": "Pt(acac)2(g) + 3 SiH2I2(g) → PtSi(s) + 2 CH3C(O)CHCCH2(g) + 2 SiI2(g) + H2(g) + 2 H2O(g) + 2 HI(g)", "electronic energy, and free energy at 200, 300 and 400 °C with each gas at 1 bar, in eV": {"rev-vdW-DF2": [4.62, 0.46, -0.34, -1.14], "r²SCAN+rVV10": [5.52, 1.36, 0.56, -0.24], "optB88-vdW": [4.88, 0.72, -0.08, -0.88], "RPBE": [4.08, -0.08, -0.87, -1.67]}, "agreement": "The functionals disagree on the sign at 300 °C, where they differ by up to 1.43 eV, or 309% of its mean size.", "by_other_methods": {"about": "Enthalpy at 298 K, partly from measurement. The gases and the solid's free atoms are in each method, in Gaussians, with rev-vdW-DF2's vibrations. The atoms condense by their elements' measured enthalpies of sublimation (CRC Handbook, 2000), and a compound forms from its elements in rev-vdW-DF2. It has no spin–orbit coupling, whose lowering of a heavy atom would put deposition further downhill. No rate or simulation uses it. Against the tabulated enthalpies of 12 reductions of gaseous halides and oxides by H₂, the mean absolute error was 0.46 eV (20% of the mean size) in ωB97M-V, 0.55 (23%) in ωB97M(2) and 0.35 (15%) in CCSD(T). So ωB97M-V missed our pass mark (0.5 eV and 15%). On the 26 reactions by which the slabs' methods were checked, the mean absolute error was 0.72 eV (21% of the mean size) in ωB97M-V, 0.85 (25%) in ωB97M(2) and 0.32 (9.4%) in CCSD(T). On the 3 that burn ligands, the mean absolute error was 1.68 eV (2.7% of the mean size) in ωB97M-V, 1.68 (2.7%) in ωB97M(2) and 0.32 (2.1%) in CCSD(T) (on the 1 that gave a value). No scored case had Rh or Ir.", "enthalpy_at_25_°C_eV": {"CCSD(T)": 4.24, "ωB97M-V": 4.16, "ωB97M(2)": 4.75}}}, "doses": [{"dose": "Pt(acac)2", "sum": "Pt(acac)2(g) + Si* → PtSi(s) + 2 CH3C(O)CHCCH2(g) + H2(g) + 2 O*", "steps": [{"step": "Pt(acac)2(g) → Pt(acac)2*", "rev-vdW-DF2": [-2.11, 0.0, 3.6, 3.6, 3.5], "r²SCAN+rVV10": [-2.62, 0.0, 3.6, 3.6, 3.5], "optB88-vdW": [-2.31, 0.0, 3.6, 3.6, 3.5], "RPBE": [-0.41, 0.0, 2.7, 2.1, 1.7]}, {"step": "Pt(acac)2* → Pt(acac)* + acac*", "note": "Its top is the highest of several saddles.", "rev-vdW-DF2": [-3.31, 0.2, 9.6, 9.9, 10.1], "r²SCAN+rVV10": [-3.7, 0.18, 9.8, 10.1, 10.3], "optB88-vdW": [-3.17, 0.3, 8.6, 9.1, 9.4], "RPBE": [-2.72, 0.82, 3.0, 4.5, 5.5], "bonds_at_the_saddle": "Pt–O 2.01 Å", "log10_prefactor": 11.7}, {"step": "Pt(acac)* → Pt* + acac*", "rev-vdW-DF2": [0.43, 0.53, 7.5, 8.5, 9.2], "r²SCAN+rVV10": [0.45, 0.6, 6.8, 7.9, 8.7], "optB88-vdW": [0.39, 0.48, 8.0, 8.9, 9.6], "RPBE": [0.25, 0.52, 7.6, 8.6, 9.3], "bonds_at_the_saddle": "Pt–C 2.99 Å", "log10_prefactor": 13.2}, {"step": "acac* → CH3C(O)CHC(CH2)O* + H*", "times": "2", "rev-vdW-DF2": [-0.62, 0.39, 8.8, 9.3, 9.7], "r²SCAN+rVV10": [-0.81, 0.37, 9.1, 9.5, 9.9], "optB88-vdW": [-0.57, 0.42, 8.5, 9.1, 9.5], "RPBE": [-0.26, 0.7, 5.5, 6.6, 7.4], "bonds_at_the_saddle": "C–H 1.44 Å", "log10_prefactor": 12.8}, {"step": "CH3C(O)CHC(CH2)O* → CH3C(O)CHCCH2* + O*", "times": "2", "rev-vdW-DF2": [0.16, 1.34, -0.2, 2.3, 4.0], "r²SCAN+rVV10": [0.13, 1.38, -0.6, 2.0, 3.7], "optB88-vdW": [0.03, 1.33, 0.0, 2.5, 4.2], "RPBE": [-0.22, 1.09, 2.5, 4.5, 5.9], "bonds_at_the_saddle": "C–O 2.31 Å", "log10_prefactor": 14.1}, {"step": "CH3C(O)CHCCH2* → CH3C(O)CHCCH2(g)", "times": "2", "rev-vdW-DF2": [3.31, 3.31, -14.2, -8.3, -4.1], "r²SCAN+rVV10": [3.77, 3.77, -19.2, -12.4, -7.6], "optB88-vdW": [3.33, 3.33, -14.5, -8.5, -4.3], "RPBE": [2.27, 2.27, -3.2, 0.8, 3.6], "log10_prefactor": 20.8}, {"step": "2 H* → H2*", "rev-vdW-DF2": [1.66, -3.5, -0.6, 1.4], "r²SCAN+rVV10": [1.59, 1.9, -6.1, -2.7, -0.3], "optB88-vdW": [1.2, 1.7, -4.0, -1.0, 1.1], "RPBE": [1.2, 1.7, -3.9, -0.9, 1.2], "bonds_at_the_saddle": "H–H 0.98 Å", "log10_prefactor": 14.0}, {"step": "H2* → H2(g)", "rev-vdW-DF2": [0.05, 0.05, 11.8, 11.7, 11.6], "r²SCAN+rVV10": [0.05, 0.05, 11.8, 11.8, 11.7], "optB88-vdW": [0.07, 0.07, 11.6, 11.5, 11.5], "RPBE": [-0.01, 0.0, 12.4, 12.3, 12.1], "log10_prefactor": 12.2}, {"step": "Pt* → Pt(s)", "reaction_energy_eV": {"rev-vdW-DF2": -0.51, "r²SCAN+rVV10": -0.51, "optB88-vdW": -0.49, "RPBE": -0.42}}, {"step": "Pt(s) + Si* → PtSi(s)", "reaction_energy_eV": {"rev-vdW-DF2": -1.54, "r²SCAN+rVV10": -1.6, "optB88-vdW": -1.52, "RPBE": -1.53}}]}, {"dose": "SiH2I2", "sum": "3 SiH2I2(g) + 2 O* → 2 SiI2(g) + 2 H2O(g) + 2 HI(g) + Si*", "steps": [{"step": "SiH2I2(g) → SiH2I2*", "times": "3", "rev-vdW-DF2": [-0.58, 0.0, 4.7, 4.6, 4.6], "r²SCAN+rVV10": [-0.65, 0.0, 4.7, 4.6, 4.6], "optB88-vdW": [-0.67, 0.0, 4.7, 4.6, 4.6], "RPBE": [0.29, 0.29, -2.8, -2.0, -1.4]}, {"step": "SiH2I2* → SiH2I* + I*", "times": "3", "rev-vdW-DF2": [-1.48, 0.1, 11.9, 12.0, 12.1], "r²SCAN+rVV10": [-1.73, 0.08, 12.0, 12.1, 12.2], "optB88-vdW": [-1.43, 0.15, 11.3, 11.5, 11.7], "RPBE": [-1.57, 0.14, 11.4, 11.6, 11.8], "bonds_at_the_saddle": "Si–I 2.72 Å", "log10_prefactor": 12.8}, {"step": "SiH2I* → SiH2* + I*", "times": "3", "rev-vdW-DF2": [-0.34, 0.21, 10.4, 10.7, 11.0], "r²SCAN+rVV10": [-0.45, 0.31, 9.3, 9.9, 10.3], "optB88-vdW": [-0.3, 0.27, 9.8, 10.2, 10.6], "RPBE": [-0.16, 0.5, 7.3, 8.2, 8.9], "bonds_at_the_saddle": "Si–I 2.94 Å", "log10_prefactor": 12.6}, {"step": "SiH2* → SiH* + H*", "times": "3", "rev-vdW-DF2": [-0.39, 0.61, 7.3, 8.3, 9.0], "r²SCAN+rVV10": [-0.42, 0.65, 6.9, 8.0, 8.7], "optB88-vdW": [-0.35, 0.68, 6.6, 7.7, 8.5], "RPBE": [-0.4, 0.62, 7.3, 8.3, 9.0], "bonds_at_the_saddle": "Si–H 1.89 Å", "log10_prefactor": 13.7}, {"step": "SiH* → Si* + H*", "times": "3", "rev-vdW-DF2": [-0.32, 0.44, 9.1, 9.8, 10.3], "r²SCAN+rVV10": [-0.53, 0.49, 8.6, 9.4, 9.9], "optB88-vdW": [-0.29, 0.46, 8.8, 9.6, 10.1], "RPBE": [-0.44, 0.46, 8.8, 9.6, 10.1], "bonds_at_the_saddle": "Si–H 1.93 Å", "log10_prefactor": 13.6}, {"step": "Si* + I* → SiI*", "times": "2", "rev-vdW-DF2": [0.24, 0.3, 8.9, 9.5, 9.9], "r²SCAN+rVV10": [0.46, 0.55, 6.2, 7.3, 8.0], "optB88-vdW": [0.21, 0.28, 9.1, 9.6, 10.0], "RPBE": [0.32, 0.46, 7.2, 8.1, 8.7], "bonds_at_the_saddle": "Si–I 2.63 Å", "log10_prefactor": 12.1}, {"step": "SiI* + I* → SiI2*", "times": "2", "rev-vdW-DF2": [0.51, 0.55, 6.8, 7.8, 8.5], "r²SCAN+rVV10": [0.65, 0.68, 5.4, 6.6, 7.5], "optB88-vdW": [0.48, 0.54, 6.8, 7.8, 8.5], "RPBE": [0.61, 0.61, 6.3, 7.4, 8.2], "bonds_at_the_saddle": "Si–I 2.93 Å", "log10_prefactor": 12.6}, {"step": "SiI2* → SiI2(g)", "times": "2", "rev-vdW-DF2": [2.32, 2.32, -6.4, -2.3, 0.5], "r²SCAN+rVV10": [2.61, 2.61, -9.5, -4.9, -1.6], "optB88-vdW": [2.32, 2.32, -6.4, -2.3, 0.5], "RPBE": [1.36, 1.36, 3.8, 6.1, 7.7], "log10_prefactor": 18.1}, {"step": "H* + I* → HI*", "times": "2", "rev-vdW-DF2": [1.96, 1.96, -7.3, -3.8, -1.3], "r²SCAN+rVV10": [2.3, 2.3, -11.0, -6.8, -3.9], "optB88-vdW": [1.94, 1.95, -7.3, -3.8, -1.3], "RPBE": [2.0, 2.07, -8.5, -4.8, -2.1], "bonds_at_the_saddle": "I–H 1.75 Å", "log10_prefactor": 13.4}, {"step": "HI* → HI(g)", "times": "2", "rev-vdW-DF2": [0.28, 0.28, 11.8, 12.1, 12.4], "r²SCAN+rVV10": [0.31, 0.31, 11.5, 11.9, 12.2], "optB88-vdW": [0.34, 0.34, 11.2, 11.6, 11.9], "RPBE": [-0.12, 0.0, 13.0, 13.1, 13.1], "log10_prefactor": 14.6}, {"step": "H* + O* → OH*", "times": "2", "rev-vdW-DF2": [-0.42, 1.13, 1.7, 3.7, 5.2], "r²SCAN+rVV10": [-0.37, 1.33, -0.3, 2.0, 3.7], "optB88-vdW": [-0.32, 1.24, 0.6, 2.8, 4.4], "RPBE": [-0.47, 1.14, 1.7, 3.7, 5.1], "bonds_at_the_saddle": "O–H 1.67 Å", "log10_prefactor": 13.7}, {"step": "OH* + H* → H2O*", "times": "2", "rev-vdW-DF2": [1.58, 1.87, -7.1, -3.7, -1.3], "r²SCAN+rVV10": [1.81, 2.12, -9.7, -5.8, -3.1], "optB88-vdW": [1.65, 1.97, -8.1, -4.5, -2.0], "RPBE": [1.65, 2.0, -8.4, -4.8, -2.2], "bonds_at_the_saddle": "O–H 1.25 Å", "log10_prefactor": 12.8}, {"step": "H2O* → H2O(g)", "times": "2", "rev-vdW-DF2": [0.53, 0.53, 10.4, 11.2, 11.7], "r²SCAN+rVV10": [0.71, 0.71, 8.5, 9.7, 10.4], "optB88-vdW": [0.5, 0.5, 10.7, 11.5, 12.0], "RPBE": [0.16, 0.16, 13.0, 13.1, 13.1], "log10_prefactor": 15.9}]}]}, "competing_reactions": {"fastest_steps_of_each_reactant_and_ligand": {"Pt(acac)2*": [{"step": "Pt(acac)2* → Pt(acac)* + acac*", "values": "as above"}, {"step": "Pt(acac)2* → Pt(CH3C(O)CHC(CH2)O)(acac)* + H*", "rev-vdW-DF2": [-2.68, 0.94, 2.6, 4.0, 5.0], "r²SCAN+rVV10": [-3.15, 0.92, 2.8, 4.2, 5.2], "optB88-vdW": [-2.63, 1.07, 1.3, 2.9, 4.1], "RPBE": [-2.43, 1.63, -4.7, -2.0, -0.1], "bonds_at_the_saddle": "C–H 1.59 Å", "log10_prefactor": 12.3}, {"step": "Pt(acac)2* + H* → Pt(acac)* + Hacac*", "note": "Its top is the highest of several saddles.", "rev-vdW-DF2": [-2.72, -1.0, 1.2, 2.7], "r²SCAN+rVV10": [-2.95, 1.38, -2.6, -0.2, 1.6], "optB88-vdW": [-2.54, 1.33, -2.1, 0.3, 1.9], "RPBE": [-2.01, 1.97, -8.9, -5.3, -2.8], "bonds_at_the_saddle": "Pt–O 2.03 Å, O–H 2.60 Å", "log10_prefactor": 12.0}, {"step": "Pt(acac)2* → Pt(acac)2(g)", "rev-vdW-DF2": [2.11, 2.11, -4.2, -0.4, 2.3], "r²SCAN+rVV10": [2.62, 2.62, -9.6, -4.8, -1.5], "optB88-vdW": [2.31, 2.31, -6.3, -2.1, 0.8], "RPBE": [0.41, 0.41, 13.0, 13.1, 13.1], "log10_prefactor": 18.2}], "SiH2I2*": [{"step": "SiH2I2* → SiH2I2(g)", "rev-vdW-DF2": [0.58, 0.58, 11.2, 12.1, 12.7], "r²SCAN+rVV10": [0.65, 0.65, 10.5, 11.5, 12.2], "optB88-vdW": [0.67, 0.67, 10.3, 11.3, 12.0], "RPBE": [-0.29, 0.0, 13.0, 13.1, 13.1], "log10_prefactor": 17.2}, {"step": "SiH2I2* → SiH2I* + I*", "values": "as above"}, {"step": "SiH2I2* → SiHI2* + H*", "rev-vdW-DF2": [-1.37, 0.34, 9.9, 10.3, 10.7], "r²SCAN+rVV10": [-1.63, 0.34, 9.8, 10.3, 10.6], "optB88-vdW": [-1.33, 0.46, 8.6, 9.3, 9.8], "RPBE": [-1.51, 0.47, 8.4, 9.1, 9.6], "bonds_at_the_saddle": "Si–H 1.76 Å", "log10_prefactor": 13.3}], "acac*": [{"step": "acac* → CH3C(O)CHC(CH2)O* + H*", "values": "as above"}]}, "the_precursor_alone": {"about": "One dose and purge of the precursor on the clean face at 400 °C, in rev-vdW-DF2's simulation.", "gases_given_off_less_taken_up_per_nm2": {"H2(g)": 3.3, "Pt(acac)2(g)": -1.7, "CH3C(O)CHCCH2(g)": 1.4, "CH2CCHCCH(g)": 0.72, "CH2CHCHCCH2(g)": 0.052, "H2O(g)": 0.0069}, "left_on_each_nm2": {"O*": 3.7, "CH2C(O)CHC(CH2)O*": 0.83, "CHCCHCCH*": 0.4, "H*": 0.21, "OH*": 0.21, "CH2CCHCCH*": 0.079}, "one_of_its_routes": "5 PtSi(s) + Pt(acac)2(g) → Pt6Si5(s) + 2 CH3C(O)CHCCH2(g) + H2(g) + 2 O*", "steps": [{"step": "Pt(acac)2(g) → Pt(acac)2*", "values": "as above"}, {"step": "Pt(acac)2* → Pt(acac)* + acac*", "values": "as above"}, {"step": "Pt(acac)* → Pt* + acac*", "values": "as above"}, {"step": "acac* → CH3C(O)CHC(CH2)O* + H*", "times": "2", "values": "as above"}, {"step": "CH3C(O)CHC(CH2)O* → CH3C(O)CHCCH2* + O*", "times": "2", "values": "as above"}, {"step": "CH3C(O)CHCCH2* → CH3C(O)CHCCH2(g)", "times": "2", "values": "as above"}, {"step": "2 H* → H2*", "values": "as above"}, {"step": "H2* → H2(g)", "values": "as above"}, {"step": "Pt* → Pt(s)", "values": "as above"}, {"step": "6 PtSi(s) → Pt6Si5(s) + Si*", "reaction_energy_eV": {"rev-vdW-DF2": 0.8, "r²SCAN+rVV10": 0.7, "optB88-vdW": 0.73, "RPBE": 0.7}}, {"step": "Pt(s) + Si* → PtSi(s)", "values": "as above"}]}, "by_thermodynamics": {"about": "Each reactant's most favourable overall reaction by itself or with the film, whatever its rate, among the calculated solids and this network's gases, by rev-vdW-DF2's free energy at 300 °C.", "Pt(acac)2": {"reaction": "5 PtSi(s) + Pt(acac)2(g) → 3 Pt2Si(s) + 2 SiO2(s) + 13/2 C(s) + 7/2 CH4(g)", "electronic energy, and free energy at 200, 300 and 400 °C with each gas at 1 bar, in eV": {"rev-vdW-DF2": [-13.15, -14.18, -14.36, -14.52], "r²SCAN+rVV10": [-14.5, -15.54, -15.71, -15.87], "optB88-vdW": [-13.81, -14.85, -15.02, -15.18], "RPBE": [-11.57, -12.6, -12.78, -12.94]}, "agreement": "The functionals agree on the sign at 300 °C, where they differ by up to 2.93 eV, or 20% of its mean size."}, "SiH2I2": {"reaction": "SiH2I2(g) → 1/2 Si(s) + 1/2 SiI4(g) + H2(g)", "electronic energy, and free energy at 200, 300 and 400 °C with each gas at 1 bar, in eV": {"rev-vdW-DF2": [-0.11, -0.29, -0.32, -0.35], "r²SCAN+rVV10": [-0.06, -0.24, -0.27, -0.3], "optB88-vdW": [-0.1, -0.27, -0.3, -0.34], "RPBE": [0.06, -0.11, -0.14, -0.17]}, "agreement": "The functionals agree on the sign at 300 °C, where they differ by up to 0.18 eV, or 70% of its mean size."}}, "decomposition_in_the_gas": {"method": "Single points in Gaussian bases in our DFT code, on PBE0-D3(BJ) structures, for the single steps that a search with the learned potential OrbMol-v2 found likeliest. Saddles have transition-state theory's rates, and bonds that break without one a ceiling, from rejoining at every collision. The rates are for 10 Pa of the vapour in 100 Pa of N2, and are forward ones alone, so less is lost where the products rejoin. Surfaces, chains and routes of several steps aren't counted, and can be far faster. Against 5 measured rates of silanes' and aluminium alkyls' eliminations at high pressure, the rates were off by a mean factor of 18.1 in ωB97M-V, 19.8 in PBE0-D3(BJ) and 86.0 in r²SCAN-D4. As free-energy barriers, in ωB97M-V, 8 differences between them of over 0.2 eV (0.68 on average) were 29% off, and 100% had the right sign. So ωB97M-V missed our pass mark (tenfold, with differences under 50% off and 85% right in sign). No transition metal's rate was checked, nor the slowing at low pressure. These rates aren't in the simulation.", "Pt(acac)2": {"fastest_at_400_°C": "Pt(acac)2 → Pt(acac)(CH3) + CH3C(O)CHCO", "log10 of a ceiling on the calculated channels' forward rate per second at 200, 300 and 400 °C": {"ωB97M-V": [-11.1, -5.2, -1.1], "PBE0-D3(BJ)": [-12.0, -6.0, -1.7], "r²SCAN-D4": [-11.6, -5.7, -1.6], "ωB97M(2)": [-12.4, -6.3, -2.0], "CCSD(T)": [-11.7, -5.7, -1.5]}}, "SiH2I2": {"fastest_at_400_°C": "SiH2I2 → SiHI + HI", "log10 of the calculated channels' forward rate per second at 200, 300 and 400 °C": {"ωB97M-V": [-13.2, -8.7, -5.7], "PBE0-D3(BJ)": [-14.2, -9.5, -6.2], "r²SCAN-D4": [-14.1, -9.3, -6.1], "ωB97M(2)": [-13.8, -9.3, -6.1], "CCSD(T)": [-13.5, -9.0, -5.8]}}}}, "simulated_growth": {"about": "Simulated every 25 °C. Growth is the metal's atoms a nm² in the last cycle, and counts from 0.15. It's unlimited, as in chemical vapour deposition, if it's over 30 or if a dose of the precursor by itself still deposits over a quarter as much after 200 to 1,900 s of it, on the shared steps, which lack any traps or routes that this cycle's add. That deposit may then still be changing, by tenfold or more. What one reactant deposits otherwise is named at about that share, and etching is a net loss of the metal. Such rates assume an endless supply of gas. Self-limited growth needn't be saturated, since the cycle may clear the residues that stop a reactant by itself. A window is where growth is self-limited, the metal's share of the deposit is within 9 at.% of the film's, the precursor doesn't go on depositing with its residues, and no foreign solid is named. One is named only if it's favoured at the end of every dose (in unlimited growth, of the precursor's), among the elements and the incomplete set of compounds, nearly all binary, that were calculated. The face also has to hold over one atom a nm² of each of its foreign elements, even if only in whole ligands, so a solid may be favoured within a window too. Of several, the one that gains most for each of its atoms is named, though another may be more stable. All four functionals put every checked deposition from a halide, a carbonyl or RuO4 too far uphill, by about half of its enthalpy's mean size, so a lack of growth, or etching, may be false even where they agree.", "doubt": "The precursor's carbon has no sink in the model's main runs, so any that stays shuts the face, and limits the growth by assumption. A lack of deposition by the precursor alone, or a window's upper end, is therefore no sign that it's stable. In the other limit, if its carbon can also become graphite with no barrier, which may be too easy, the precursor alone still stops up to 650 °C in rev-vdW-DF2. Other residues, or fragments that don't reach bare C, can still shut the face, so that is no sign of stability either. Near or below the simulated amounts of O* and Si*, DFT's layers rebuild the face or react, so their saturation is unsure, and a real face may go on reacting.", "rev-vdW-DF2": {"outcomes": {"50 to 650 °C": "no growth of PtSi, with solid SiO2 favoured"}, "°C": [100, 150, 200, 250, 300, 350, 400], "Pt in a cycle": [0, 0, 0, 0, 0.0075, 0.007, 0.031], "Si in a cycle": [0, 0, 0, 0, 0.0075, 0.007, 0.031], "Pt from the precursor alone, with no sink for its carbon": [0, 0, 0, 0, 0, 0, 0], "Pt from the precursor alone, if its residues can form solids, and its carbon graphite, with no barrier": [0, 0, 0, 0, 0, 0, 0], "still_changing_in_the_last_cycle": "325 to 350 and 575 °C", "C left in broken ligands by its first dose": [14, 14, 13, 13, 13, 11, 6.7], "at_400_°C_where_the_cycles_give_no_growth": {"left_on_each_nm2": {"O*": 8.3, "Si*": 7.2, "I*": 1.5, "H*": 0.065}, "most_limiting_step": "OH* + H* → H2O*, in the dose and purge of SiH2I2. Its barrier on the bare face is 1.87 eV. Made ten times faster both ways, it raises the growth a few cycles later from 0.031 to 0.16, the most of 16 tried that pile up no residue. Over the last 20 of 200 more cycles the mean growth is 0.19 with that haste, and 0.021 without."}}, "r²SCAN+rVV10": {"outcomes": {"50 to 650 °C": "no growth of PtSi, with solid SiO2 favoured"}, "°C": [100, 150, 200, 250, 300, 350, 400], "Pt in a cycle": [0, 0, 0, 0, 0, 0, 0], "Si in a cycle": [0, 0, 0, 0, 0, 0, 0], "Pt from the precursor alone, with no sink for its carbon": [0, 0, 0, 0, 0, 0, 0], "Pt from the precursor alone, if its residues can form solids, and its carbon graphite, with no barrier": [0, 0, 0, 0, 0, 0, 0], "still_changing_in_the_last_cycle": "475 °C", "C left in broken ligands by its first dose": [19, 17, 16, 15, 14, 14, 11], "at_400_°C_where_the_cycles_give_no_growth": {"left_on_each_nm2": {"O*": 9.4, "I*": 4.3, "Si*": 2.4, "H*": 0.69}, "most_limiting_step": "None was confirmed. Making SiH2I2* → SiH2I* + I* ten times faster both ways raises the growth a few cycles later from 0.0039 to 0.0077, the most of 9 tried that pile up no residue, but that gain fades. Over the last 20 of 200 more cycles the mean growth is 0.0037 with that haste, and 0.0036 without. No other step was followed so long."}}, "optB88-vdW": {"outcomes": {"50 to 650 °C": "no growth of PtSi, with solid SiO2 favoured"}, "°C": [100, 150, 200, 250, 300, 350, 400], "Pt in a cycle": [0, 0, 0, 0, 0.0083, 0, 0], "Si in a cycle": [0, 0, 0, 0, 0.0084, 0, 0], "Pt from the precursor alone, with no sink for its carbon": [0, 0, 0, 0, 0, 0, 0], "Pt from the precursor alone, if its residues can form solids, and its carbon graphite, with no barrier": [0, 0, 0, 0, 0, 0, 0], "still_changing_in_the_last_cycle": "325 °C", "C left in broken ligands by its first dose": [19, 17, 16, 14, 13, 10, 5.0], "at_400_°C_where_the_cycles_give_no_growth": {"left_on_each_nm2": {"O*": 11, "Si*": 8.1, "I*": 1.0, "H*": 0.1}, "most_limiting_step": "OH* + H* → H2O*, in the dose and purge of SiH2I2. Its barrier on the bare face is 1.97 eV. Made ten times faster both ways, it raises the growth a few cycles later from 0.00072 to 0.0043, the most of 17 tried that pile up no residue. Over the last 20 of 200 more cycles the mean growth is 0.0011 with that haste, and 0.00038 without."}}, "RPBE": {"outcomes": {"50 to 650 °C": "no growth of PtSi"}, "°C": [100, 150, 200, 250, 300, 350, 400], "Pt in a cycle": [0, 0, 0, 0, 0, 0, 0], "Si in a cycle": [0, 0, 0, 0, 0, 0, 0], "Pt from the precursor alone, with no sink for its carbon": [0, 0, 0, 0, 0, 0, 0], "Pt from the precursor alone, if its residues can form solids, and its carbon graphite, with no barrier": [0, 0, 0, 0, 0, 0, 0], "C left in broken ligands by its first dose": [0, 0, 0, 0, 0, 0, 0], "at_400_°C_where_the_cycles_give_no_growth": {"left_on_each_nm2": {"Si*": 1.7, "I*": 0.75}, "most_limiting_step": "Pt(acac)2* → Pt(acac)* + acac*, in the dose and purge of Pt(acac)2. Its barrier on the bare face is 0.82 eV. Made ten times faster both ways, it raises the growth a few cycles later from 3.1e-05 to 0.00031, the most of 28 tried that pile up no residue. Over the last 20 of 200 more cycles the mean growth is 0.00027 with that haste, and 3.1e-05 without."}}, "rev-vdW-DF2, if every adsorbate crowds every other": {"50 to 425 °C": "no growth of PtSi, with solid SiO2 favoured", "450 to 625 °C": "self-limited growth, with solid SiO2 favoured", "650 °C": "no growth of PtSi"}, "rev-vdW-DF2, if a metal atom can join or leave the film with one halogen, as at a kink": {"50 to 650 °C": "no growth of PtSi, with solid SiO2 favoured"}}, "one_simulated_cycle": {"about": "Cycle 100 of rev-vdW-DF2's simulation at 400 °C, on each nm². Only the largest amounts are given.", "doses": [{"dose": "Pt(acac)2", "gases_given_off_less_taken_up": {"H2(g)": 0.071, "Pt(acac)2(g)": -0.031, "CH3C(O)CHCCH2(g)": 0.01}, "left_after_its_purge": {"O*": 8.4, "Si*": 7.1, "I*": 1.5, "CH2C(O)CHC(CH2)O*": 0.062}, "change_in_solids": {}}, {"dose": "SiH2I2", "gases_given_off_less_taken_up": {"SiH2I2(g)": -3.8, "SiI2(g)": 3.7, "H2(g)": 3.6, "HI(g)": 0.089, "H2O(g)": 0.052, "CH3C(O)CHCCH2(g)": 0.05, "I2(g)": 0.011}, "left_after_its_purge": {"O*": 8.3, "Si*": 7.2, "I*": 1.5, "H*": 0.065}, "change_in_solids": {"PtSi(s)": 0.031}}], "atoms_still_piling_up_in_each_cycle": {"Si": 0.025, "O": 0.011}}, "simulated_window_up_to_400_°C": {"rev-vdW-DF2": "none", "r²SCAN+rVV10": "none", "optB88-vdW": "none", "RPBE": "none", "agreement": "No functional has one.", "rev-vdW-DF2, if every adsorbate crowds every other": "none", "rev-vdW-DF2, if the steps whose tops weren't found have no barrier": "none", "rev-vdW-DF2, if a metal atom can join or leave the film with one halogen, as at a kink": "none"}}